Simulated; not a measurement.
{"formula": "NiSnTeO6", "space_group": "P-31c", "property": "magnetic ground state among collinear orders", "method": {"name": "r²SCAN+U (U = 2.4 eV on Ni)", "program": "dft", "known_error": "On oxides and halides with a U in our tests, it told rightly whether a magnet has a net moment or is an antiferromagnet in 158 of 184, missed measured ordered moments by 0.3 μB on average, and gave an order to 10 of 11 that really have none. Its competing phases and elements may have used any of our builds. Put on one zero, their energies agreed within 0.13 meV per atom in nine of ten, but about one magnetic run in fifty ended in another state."}, "notes": ["The moments are spins alone, and a site's is that within a sphere whose radius is about 0.4 of its atom's shortest bond.", "The values with spin–orbit coupling rest on a further run, with no atom moved and the spins started along c. All the others leave it out.", "In our tests on oxides of divalent Mn or Ni, the gap in r²SCAN with a U was mostly too narrow, by up to 1.8 eV."], "caution": "Some of these results are doubtful; see the notes after them.", "values": {"magnetic_order": "antiferromagnetic", "kind_of_order_is_decided_in_this_method": true, "net_moment_μB_per_formula_unit": 0.0, "site_moments_μB": {"Ni": [1.76, -1.76]}, "with_spin_orbit": {"sizes_of_spin_moments_μB": {"Ni": 1.76}}, "without_it_on_the_same_k_points": {"sizes_of_spin_moments_μB": {"Ni": 1.76}}, "list_of_orders": [{"order": "the ground state's order (spins opposed in all of the Ni–Ni pairs at 4.42 Å and none at 5.20 Å)", "energy_meV_per_magnetic_atom": -5.2}, {"order": "spins opposed in none of the Ni–Ni pairs at 4.42 Å and 2/3 at 5.20 Å", "energy_meV_per_magnetic_atom": -3.5}, {"order": "spins opposed in half of the Ni–Ni pairs at 4.42 Å and none at 5.20 Å", "energy_meV_per_magnetic_atom": -2.6}, {"order": "spins opposed in half of the Ni–Ni pairs at 4.42 Å and 2/3 at 5.20 Å", "energy_meV_per_magnetic_atom": -2.5}, {"order": "parallel spins", "energy_meV_per_magnetic_atom": 0}]}, "structure": {"cell": {"a": 5.196, "c": 8.834}, "sites": [["Ni", "2b", 0, 0, 0], ["Sn", "2c", "1/3", "2/3", 0.25], ["Te", "2d", "2/3", "1/3", 0.25], ["O", "12i", -0.0189, 0.3392, 0.13]], "relaxed_in": "r²SCAN+U (U = 2.4 eV on Ni)", "starting_structure": "a guess, made by putting other elements into a known structure and scaling its cell"}, "ground_state": {"method": "r²SCAN+U", "program": "dft", "energy_above_hull_meV_per_atom": 94}, "notes_on_the_results": {"notes": ["By their coarse meshes of k-points, the list's energies can be several meV off.", "The crystal lies 94 meV per atom above another structure of this formula, one built by analogy with a form of NiPtTeO₆, in space group P4_2nm.", "Spins are opposed in all of the Ni–Ni pairs at 4.42 Å and in none at 5.20 Å. The spins form alternating (001) layers, 4.4 Å apart.", "This is the lowest state found from eight collinear starts. The list's distances and energies, per Ni, are from rougher runs with fewer k-points, on the structure relaxed from parallel spins. With the full k-points, and relaxed only where that promised a gain, this state lies 5.2 meV per Ni below parallel spins. Relaxing this order promised next to no gain, so its structure is the one to which the parallel start relaxed. The list leaves out further states, from −1.6 up."]}}